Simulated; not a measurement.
{"formula": "Sr2MgBiP", "space_group": "Cmc2_1", "property": "relaxed structure and formation energy", "method": {"name": "r²SCAN+rVV10", "program": "our DFT code"}, "notes": ["A learned potential took the relaxation's first steps, and DFT finished it. No distortion of lower symmetry was looked for, except any that an order of spins or orbitals brings, so the crystal may be unstable against one.", "The values with spin–orbit coupling rest on a further run, with no atom moved. All the others leave it out. In our tests on six compounds, our DFT code and VASP differed by 0.01 eV per atom on average in the coupling's effect on the formation energy.", "The hull is built from a list of measured and predicted phases of these elements, in the same method. Most of those were relaxed by a learned potential and then loosely by DFT, which in a few left the potential's cell as it was.", "Without spin–orbit coupling, which lowers free atoms of Tl, Pb, Bi and Po, the cohesive energy is too high.", "A label such as Sr1 counts that element's sites, in the structure's order.", "Our list of phases has no other structure of this formula, so none was compared.", "Without spin–orbit coupling, the gap in r²SCAN+rVV10 of a compound of Pb, Bi or Po can be far wider than the real one, as it is in PbTe and Bi₂Te₃.", "With spin–orbit coupling a gap in r²SCAN+rVV10 is usually too narrow, so it needn't be nearer the real one than the gap without."], "values": {"formation_energy_eV_per_atom": -1.067, "energy_above_hull_meV_per_atom": 68, "cohesive_energy_eV_per_atom": 3.43, "band_gap_eV": 1.11, "gap_is_direct": false, "least_direct_gap_eV": 1.43, "density_g_per_cm3": 4.83, "volume_Å3_per_atom": 30.19, "magnetic_order": "none", "formation_energy_with_spin_orbit_eV_per_atom": -1.055, "band_gap_with_spin_orbit_eV": 0.77, "least_direct_gap_with_spin_orbit_eV": 1.13, "dimensions_of_bonding": 3, "is_polar": true, "nearest_neighbours_Å": {"Mg–P": 2.67, "Mg–Bi": 2.86, "Sr–P": 3.1}, "neighbours": {"Sr1": "4 P (2 at 3.10 and 2 at 3.18 Å), 1 Bi at 3.26 Å and 2 Mg at 3.27 Å [SrP₄, all to one side, with angles of 83, 93, 96 and 161°]", "Sr2": "2 P at 3.34 Å, 4 Bi (2 at 3.36, 1 at 3.47 and 1 at 3.84 Å) and 1 Sr at 3.62 Å", "Mg": "2 P at 2.67 and 2.84 Å and 2 Bi at 2.86 Å [MgP₂Bi₂ tetrahedron, angles 98 to 114°]", "Bi": "2 Mg at 2.86 Å (107° apart) and 5 Sr at 3.26 to 3.84 Å [1 more Sr at 4.01 Å]", "P": "2 Mg at 2.67 and 2.84 Å and 6 Sr (2 at 3.10, 2 at 3.18 and 2 at 3.34 Å)"}, "lowest_mixture_of_other_formulas": [{"formula": "Sr3Bi2", "space_group": "R-3", "share_of_atoms": 0.5, "formation_energy_eV_per_atom": -1.116, "structure_is_by_analogy": true}, {"formula": "SrMg2P2", "space_group": "P-3m1", "share_of_atoms": 0.5, "formation_energy_eV_per_atom": -1.156, "structure_is_by_analogy": true}], "energy_above_that_mixture_meV_per_atom": 68}, "structure": {"cell": {"a": 4.61, "b": 17.966, "c": 7.291}, "sites": [["Sr", "4a", 0, 0.0229, 0], ["Sr", "4a", 0, 0.1892, 0.281], ["Mg", "4a", 0, 0.4083, 0.1446], ["Bi", "4a", 0, 0.1749, 0.7556], ["P", "4a", 0, 0.4453, 0.7905]], "relaxed_in": "r²SCAN+rVV10", "before_relaxation": {"source": "a calculated one from the Open Quantum Materials Database", "space_group": "Cmc2_1", "cell": {"a": 4.63, "b": 18.147, "c": 7.364}, "sites": [["Sr", "4a", 0, 0.0231, 0], ["Sr", "4a", 0, 0.1878, 0.2874], ["Mg", "4a", 0, 0.4087, 0.1463], ["Bi", "4a", 0, 0.1756, 0.7586], ["P", "4a", 0, 0.4455, 0.7927]]}}, "notes_on_the_results": {"notes": ["Through its 4 P, Sr1 shares edges with 6 Sr, and corners with 8 Sr (Sr–P–Sr 128 to 148°). Through its 2 P, Sr2 shares edges with 2 Sr, and corners with 6 Sr (Sr–P–Sr 87 to 148°). That count leaves out Mg and Bi.", "The formation energy is relative to fcc Sr (ferromagnetic in r²SCAN+rVV10, unlike the real metal; the moments lower that metal by about 8 meV per Sr atom), hcp Mg, rhombohedral Bi and black P (measured enthalpies usually start from red P or else from white P, which lies higher).", "No moments survive from a start with parallel spins.", "The band gap is indirect, from Γ to the zone-boundary point k = (0, 1, 0). The least direct gap lies at a point near k = (0, 0.44, 0). Here k is in the reciprocal axes of the conventional cell."], "on_the_method": {"known_error": "On compounds with a large volume per atom in our tests, it missed measured formation enthalpies by 0.06 eV per atom and volumes by 1.7% on average. Its competing phases and elements may have used any of our builds. Put on one zero, their energies agreed within 0.13 meV per atom in nine of ten, but about one magnetic run in fifty ended in another state."}}, "run_times": {"relaxation_and_ground_state": ["The learned potential PET-MAD, first guess at the structure, which DFT may not use (10 atoms): 10 s on 4 vCPUs (AMD EPYC).", "Our DFT code, r²SCAN+rVV10 single point, 3 runs (10 atoms): from 10 s (24 k-points) to 19 s (160 k-points) on 4 vCPUs (AMD EPYC), summing to 44 s.", "Our DFT code, r²SCAN+rVV10 relaxation (10 atoms, 36 k-points, 6 steps): 19 s on 4 vCPUs (AMD EPYC).", "Our DFT code, r²SCAN+rVV10 single point with band energies (10 atoms, 36 k-points, bands at 62 k-points): 12 s on 16 vCPUs (AMD EPYC).", "Our DFT code, r²SCAN+rVV10 single point with band energies, 2 runs (10 atoms, 36 k-points): 19 s (bands at 16 k-points) and 23 s (bands at 24 k-points) on 4 vCPUs (AMD EPYC).", "Our DFT code, r²SCAN+rVV10+SOC single point with band energies, 2 runs (10 atoms, 24 k-points): 10 s (bands at 13 k-points) and 15 s (with a search for the band edges over many further k-points) on 16 vCPUs (AMD EPYC).", "Together these used 18 vCPU-minutes."]}}